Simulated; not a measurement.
{"formula": "NaTl2Cr3F12", "space_group": "C2/m", "property": "effective masses", "method": {"name": "r²SCAN+U without spin–orbit coupling or phonons, as the bare bands' conductivity masses, averaged over each edge's carriers at 300 K", "program": "The DFT code and BoltzTraP2 26.3.1"}, "notes": ["A carrier's mass is the harmonic mean over directions.", "The distance to the next band is the least at one k-point, among the states within 0.1 eV of the edge.", "The moments are held in their order, which a real crystal may have lost at 300 K. Another order, even of nearly the same energy, can halve or double a heavy mass.", "Values are capped at 50 mₑ. A heavier mass is only rough, and the interpolation's noise can make it far too light.", "These masses can depend strongly on the U, and with the same U two codes differed by a quarter in one of our tests. Real carriers in such a crystal may hop as small polarons, which are left out.", "The remaining notes are on the crystal's structure and ground state.", "In our tests on five chlorides and bromides, the gap in r²SCAN with a U was up to 1.5 eV too narrow. We have tested no fluoride, whose gap may be several eV too narrow.", "r²SCAN+U can choose the wrong magnetic order, or give one to a crystal that really has none."], "caution": "Some of these results are doubtful; see the notes after them.", "values": {"electron_mass_mₑ": 6.1, "electron_masses_by_direction_mₑ": {"along b": 2.1, "along a": 42, "normal to the ab plane": "over 50"}, "electron_density_of_states_mass_mₑ": 8.5, "effective_density_of_conduction_states_at_300_K_per_cm3": 6.3e+20, "distance_to_the_next_conduction_band_of_its_spin_eV": 0.16, "hole_mass_mₑ": 22, "hole_masses_by_direction_mₑ": {"along b": 17, "at 2° from c": 18, "at 2° from the normal to the bc plane": "over 50"}, "hole_density_of_states_mass_mₑ": 13, "effective_density_of_valence_states_at_300_K_per_cm3": 1.1e+21, "distance_to_the_next_valence_band_of_its_spin_eV": 0.0}, "structure": {"cell": {"a": 12.54, "b": 7.281, "c": 7.064, "beta": 121.93}, "sites": [["Na", "2a", 0, 0, 0], ["Tl", "4i", 0.3422, 0, 0.1091], ["Cr", "2c", 0, 0, 0.5], ["Cr", "4f", 0.25, 0.25, 0.5], ["F", "4i", 0.1118, 0, 0.8094], ["F", "4i", 0.3058, 0, 0.5754], ["F", "8j", 0.0898, 0.1929, 0.458], ["F", "8j", 0.1813, 0.2029, 0.1941]], "relaxed_in": "r²SCAN+U (U = 1 eV on Cr)", "starting_structure": "a calculated one from the Alexandria database"}, "ground_state": {"method": "r²SCAN+U", "program": "dft", "energy_above_hull_meV_per_atom": 6, "magnetic_order": "antiferromagnetic"}, "notes_on_the_results": {"notes": ["Electrons: 2.14 mₑ along b, 41.7 along a and 42000 normal to the ab plane, with a harmonic mean of 6.10. Their density-of-states mass, with all bands and valleys, is 8.54 mₑ. At the edge's own wavevector, the next band of its spin lies 0.16 eV higher. Among the states within 0.1 eV of the edge, that vertical distance is no smaller.", "Holes: 17.1 mₑ along b, 17.5 at 2° from c and 55 at 2° from the normal to the bc plane, with a harmonic mean of 22.4. Their density-of-states mass, with all bands and valleys, is 12.8 mₑ. At the edge's own wavevector, the next band of its spin lies 0.05 eV lower. Among the states within 0.1 eV of the edge, that vertical distance falls to zero.", "The magnetic cell is twice as large as the crystal's primitive cell. That folds the bands, so the next band can be the same one, brought from another wavevector.", "The remaining notes are on the crystal's structure and ground state.", "The crystal's relaxation began in space group R-3m with 18 atoms in the primitive cell, and didn't keep that symmetry."], "on_the_method": {"known_error": "We have no test on magnets or on bands as narrow as its electrons' and holes', whose masses depend strongly on the functional and the U, and whose real carriers often hop as small polarons."}}, "run_times": {"this_property": ["r²SCAN+U single point with band energies, 6 runs (36 atoms, 108 k-points, spin-polarised): from 60 s (bands at 1 k-point) to 12 min (bands at 320 k-points) on 16 vCPUs (Intel Xeon), summing to 34 min.", "BoltzTraP2, band interpolation and Boltzmann transport (36 atoms, 20 bands, 418 irreducible k-points): 5 s on 4 vCPUs (AMD EPYC).", "Together these used 9.1 vCPU-hours."]}}